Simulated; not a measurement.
{"formula": "Bi4Ti3O12", "space_group": "Aea2", "property": "relaxed structure and formation energy", "method": {"name": "r²SCAN", "program": "dft", "known_error": "On oxides and halides in our tests, it missed measured formation enthalpies by 0.07 eV per atom and volumes by 1% on average. Its competing phases and elements may have used any of our builds. Put on one zero, their energies agreed within 0.13 meV per atom in nine of ten, but about one magnetic run in fifty ended in another state."}, "notes": ["The values with spin–orbit coupling rest on a further run, with no atom moved. All the others leave it out. In our tests on four compounds of Pb, formation energies lay 0.12 eV per atom below measured enthalpies on average without the coupling, and 0.03 below with it.", "The hull is built from a list of measured and predicted phases of these elements, in the same method. Most of those were relaxed by a learned potential and then loosely by DFT, which in a few left the potential's cell as it was.", "In our tests the cohesive energies of 22 transition metals missed by 0.4 eV per atom on average, and a compound carries its elements' errors in proportion.", "Without spin–orbit coupling, which lowers free atoms of Tl, Pb, Bi and Po, the cohesive energy is too high.", "A label such as Bi1 counts that element's sites, in the structure's order.", "A crystal with this formula and space group has been made, but this one began from another, predicted structure, and needn't have the same arrangement of atoms.", "The formation energy is relative to rhombohedral Bi, ω-Ti (lower in r²SCAN than its usual form) and O₂ molecules.", "With spin–orbit coupling a gap in r²SCAN is usually too narrow, so it needn't be nearer the real one than the gap without."], "caution": "Some of these results are doubtful; see the notes after them.", "structure": {"cell": {"a": 33.125, "b": 5.444, "c": 5.53}, "sites": [["Bi", "8b", 0.0666, 0.0441, 0], ["Bi", "8b", 0.2118, 0.5064, 0.4657], ["Ti", "4a", 0, 0, 0.5583], ["Ti", "8b", 0.1281, 0.0224, 0.5563], ["O", "8b", 0.0044, 0.2405, 0.8503], ["O", "8b", 0.0589, 0.4882, 0.1072], ["O", "8b", 0.1158, 0.2561, 0.8342], ["O", "8b", 0.1177, 0.2716, 0.3359], ["O", "8b", 0.1814, 0.018, 0.5745], ["O", "8b", 0.2499, 0.2591, 0.259]], "relaxed_in": "r²SCAN", "before_relaxation": {"source": "a calculated one from the Alexandria database", "space_group": "Aea2", "cell": {"a": 33.936, "b": 5.484, "c": 5.554}, "sites": [["Bi", "8b", 0.0666, 0.057, 0], ["Bi", "8b", 0.2121, 0.4602, 0.4594], ["Ti", "4a", 0, 0, 0.557], ["Ti", "8b", 0.1277, 0.0294, 0.5495], ["O", "8b", 0.0054, 0.2409, 0.8474], ["O", "8b", 0.0583, 0.4865, 0.1025], ["O", "8b", 0.1149, 0.2636, 0.8246], ["O", "8b", 0.1176, 0.2758, 0.3268], ["O", "8b", 0.1804, 0.0284, 0.5633], ["O", "8b", 0.2493, 0.2233, 0.2381]]}}, "values": {"formation_energy_eV_per_atom": -2.276, "energy_above_hull_meV_per_atom": 14, "cohesive_energy_eV_per_atom": 5.29, "band_gap_eV": 2.96, "gap_is_direct": false, "least_direct_gap_eV": 3.46, "density_g_per_cm3": 7.8, "volume_Å3_per_atom": 13.12, "magnetic_order": "none", "formation_energy_with_spin_orbit_eV_per_atom": -2.177, "band_gap_with_spin_orbit_eV": 2.64, "least_direct_gap_with_spin_orbit_eV": 3.24, "dimensions_of_bonding": 3, "is_polar": true, "nearest_neighbours_Å": {"Ti–O": 1.77, "Bi–O": 2.17}, "neighbours": {"Bi1": "8 O at 2.20 to 2.94 Å [1 more O at 3.09 Å]", "Bi2": "7 O (5 at 2.17 to 2.47 and 2 at 2.91 to 3.02 Å) [3 more O at 3.45 to 3.54 Å]", "Ti1": "6 O (2 at 1.83, 2 at 1.97 and 2 at 2.08 Å) [TiO₆ octahedron, uneven bonds, angles 78 to 102°]", "Ti2": "6 O at 1.77 to 2.32 Å [TiO₆ octahedron, uneven bonds, angles 72 to 104°]", "O1 and O4": "2 Ti (1 at 1.83 to 1.86 and 1 at 2.08 to 2.09 Å) (159 to 165° apart) and 2 Bi (1 at 2.43 to 2.46 and 1 at 2.80 to 2.94 Å)", "O2": "2 Ti at 1.97 and 2.32 Å and 2 Bi at 2.21 and 2.50 Å", "O3": "2 Ti at 1.94 and 2.04 Å and 2 Bi at 2.20 and 2.92 Å", "O5": "1 Ti at 1.77 Å and 3 Bi (1 at 2.39, 1 at 2.91 and 1 at 3.02 Å)", "O6": "4 Bi (2 at 2.17 to 2.19 and 2 at 2.46 to 2.47 Å, the nearest two 117° apart)"}, "shortest_distances_of_other_pairs_Å": {"Bi–Ti": 3.19, "Bi–Bi": 3.72, "Ti–Ti": 3.88}, "lowest_mixture_of_other_formulas": [{"formula": "Bi2Ti4O11", "space_group": "C2/c", "share_of_atoms": 0.622, "formation_energy_eV_per_atom": -2.752, "structure_is_from": "the Materials Project"}, {"formula": "Bi12TiO20", "space_group": "I23", "share_of_atoms": 0.378, "formation_energy_eV_per_atom": -1.485, "structure_is_from": "the Materials Project"}], "energy_above_that_mixture_meV_per_atom": -3}, "measured": ["Measured: band gap 3.33 eV (orthorhombic layered perovskite (Aurivillius), powder, UV-vis diffuse reflectance spectroscopy).", "Measured: density 7.85 g/cm³ (orthorhombic).", "Measured on Ti3Bi4O12 (Fmmm): volume 12.97 Å³/atom (diffraction)."], "notes_on_the_results": {"notes": ["DFT reaches this structure both by itself and after a learned potential has taken the relaxation's first steps. No distortion of lower symmetry was looked for, except any that an order of spins or orbitals brings, so the crystal may be unstable against one.", "Through its 8 O, Bi1 shares faces with 3 Ti, edges with 3 Bi and 3 Ti, and corners with 2 Bi and 1 Ti. Through its 7 O, Bi2 shares edges with 8 Bi, and corners with 2 Bi and 3 Ti. Through its 6 O, Ti1 shares faces with 2 Bi, edges with 2 Bi, and corners with 2 Bi and 6 Ti (Ti–O–Ti 164 to 165°). Through its 6 O, Ti2 shares faces with 2 Bi, edges with 2 Bi, and corners with 3 Bi and 5 Ti (Ti–O–Ti 154 to 164°).", "The crystal lies 14 meV per atom above another structure of this formula, one from the Materials Project in space group Pc. That structure has a formation energy of −2.290 eV per atom and 12.9 Å³ per atom, and is listed with 38 atoms in its primitive cell. On its own mesh of k-points, that structure's gap is 2.8 eV in r²SCAN. The Materials Project or the COD lists a sample in that space group.", "No moments survive from a start with parallel spins.", "The band gap is indirect, from the zone-boundary point k = (0, 0, 1) to Γ. The least direct gap lies at Γ. Here k is in the reciprocal axes of the conventional cell.", "Its band edges weren't searched for again with spin–orbit coupling, so its gap with that may be too wide.", "Without spin–orbit coupling, a wide gap in r²SCAN of an oxide of Bi is typically within about 10% of the measured edge of absorption."]}, "run_times": {"relaxation_and_ground_state": ["The learned potential PET-MAD, first guess at the structure, which DFT may not use (38 atoms): 20 s on 4 vCPUs (AMD EPYC).", "r²SCAN single point, 3 runs (38 atoms): from 19 s (100 k-points) to 26 s (32 k-points, spin-polarised) on 16 vCPUs (AMD EPYC), summing to 68 s.", "r²SCAN single point (38 atoms, 25 k-points): 26 s on 4 vCPUs (AMD EPYC).", "r²SCAN relaxation, 2 runs (38 atoms, 7 steps): 26 s (25 k-points) and 29 s (32 k-points) on 16 vCPUs (AMD EPYC).", "r²SCAN single point with band energies, 2 runs (38 atoms, 32 k-points): 24 s (bands at 18 k-points) and 41 s (bands at 54 k-points) on 16 vCPUs (AMD EPYC).", "r²SCAN+SOC single point with band energies (38 atoms, 25 k-points, bands at 12 k-points): 62 s on 16 vCPUs (AMD EPYC).", "Together these used 70 vCPU-minutes."]}}